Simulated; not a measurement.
{"formula": "K2TlGaBr4", "space_group": "P2/m", "property": "band gap", "method": {"name": "HSE06, without phonons or spin–orbit coupling, but for the values that name the coupling", "program": "dft", "known_error": "In our tests on 150 semiconductors to which it gave 1 to 4 eV, HSE06 missed the measured gap by 0.3 eV on average, and was up to about 1 eV too narrow in ionic ones."}, "notes": ["The change that spin–orbit coupling makes to the gap is from HSE06 made self-consistent with it.", "In our tests on five halides of Tl or Pb, HSE06's gap with the coupling was 0.4 to 1.0 eV narrower than the measured one.", "Coordinates of k are in the reciprocal axes of the conventional cell."], "values": {"band_gap_eV": 3.9, "gap_type": "direct", "valence_top_at": "zone-boundary point k = (0.5, 0, 0)", "conduction_bottom_at": "zone-boundary point k = (0.5, 0, 0)", "least_direct_gap_eV": 3.9, "band_gap_with_spin_orbit_eV": 3.79, "least_direct_gap_with_spin_orbit_eV": 3.79}, "structure": {"cell": {"a": 7.964, "b": 4.581, "c": 7.945, "beta": 109.36}, "sites": [["K", "1a", 0, 0, 0], ["K", "1f", 0, 0.5, 0.5], ["Tl", "1e", 0.5, 0.5, 0], ["Ga", "1g", 0.5, 0, 0.5], ["Br", "2m", 0.2486, 0, 0.7408], ["Br", "2n", 0.2547, 0.5, 0.26]], "relaxed_in": "r²SCAN+rVV10", "starting_structure": "a calculated one from the Alexandria database"}, "ground_state": {"method": "r²SCAN+rVV10", "program": "dft", "energy_above_hull_meV_per_atom": 84, "band_gap_eV": 3.37, "band_gap_with_spin_orbit_eV": 3.27, "magnetic_order": "none"}, "run_times": {"this_property": ["HSE06 single point with band energies, 2 runs (8 atoms): 11 s (16 k-points, bands at 2 k-points) and 16 s (18 k-points, bands at 1 k-point) on 16 vCPUs (Intel Xeon).", "HSE06+SOC single point with band energies (8 atoms, 18 k-points, bands at 1 k-point): 58 s on 16 vCPUs (Intel Xeon).", "Together these used 23 vCPU-minutes."]}}